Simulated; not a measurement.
{"material": "Ni(111) on MoO₂(010) (tugarinovite structure)", "family": "metal films on ceramics with which they would react", "design": {"metal": "Ni(111)", "substrate": "MoO2(010)"}, "interface": "Ni(111) on MoO₂(010) (tugarinovite structure)", "metal_structure": "fcc", "model": "A clean film on a clean face, at 0 K. It is strained to a common cell with at least six of its atoms to a layer, and never to a smaller one or a multiple of that, even where the two lattices match, so it usually meets the face at many different sites. The work of adhesion is the work to part them, or twice the metal's surface energy if that is less. The contact angle follows from it by the Young–Dupré equation.", "method": "r²SCAN+rVV10 with PAW at 450 eV, in the DFT code. The learned potential PET-MAD searched for the face's reconstruction and the film's placing, and DFT relaxed the lowest that it found, with the ceramic's lower half held and the film's outer layers rigid. There is no dipole correction. Each material's crystal and surface energy, and an insulator's band edges, were calculated once beforehand, and aren't among this design's timed runs.", "check_against_measurements": {"summary": "This method failed its check. On 45 pairs that would react, changes in the work of adhesion were 1.3 J/m² from those of liquid drops, mostly read at second hand, where 0.45 was allowed and predicting none gives 0.94. Under half of the large changes had the right sign. The drops' works were divided by 0.78, for temperature. A real drop lies on the products of its reaction, while this film lies on the unreacted crystal. The angle was not scored, and the height and any barrier are unchecked.", "properties": {}}, "known_limit": "There is no Hubbard U, and no spin unless the metal is a magnet, so the oxide's metal ions at the cut face may be poorly described.", "warnings": ["The pair was screened for reactions by a potential with no spin, which can miss this metal's."], "caution": "Some of these results are doubtful; see the notes after them.", "work_of_adhesion_J_per_m2": 1.88, "work_to_part_J_per_m2": 1.88, "work_to_part_before_sides_relax_J_per_m2": 3.3, "work_to_part_by_PET_MAD_J_per_m2": 1.17, "given_back_as_sides_relax_J_per_m2": {"film": 0.11, "ceramic": 1.31}, "contact_angle_degrees": 104, "metal_surface_energy_J_per_m2": 2.47, "ceramic_surface_energy_mean_of_both_faces_J_per_m2": 2.05, "first_layer_above_highest_ceramic_atom_angstrom": 1.4, "first_layer_to_nearest_ceramic_atom": {"Ni–O": {"least_angstrom": 1.83, "mean_angstrom": 2.21, "film_atoms": 16, "film_atoms_near_the_least": 11, "near_means_within_angstrom": 0.35}, "Ni–Mo": {"least_angstrom": 2.48, "mean_angstrom": 2.83, "film_atoms": 16, "film_atoms_near_the_least": 7, "near_means_within_angstrom": 0.35}}, "in_the_top_angstrom_of_a_cell_of_the_bare_face": "2 O", "area_angstrom2": 80.6, "film_principal_strains": [-0.0055, -0.0268], "angle_as_laid_between_film_shortest_in_plane_bond_and_face_shortest_repeat_degrees": 29.8, "k_mesh": [3, 3, 1], "crystals": ["MoO₂ is indexed in P21/c, with a = 5.522 Å, b = 4.864 Å, c = 5.625 Å, β = 120.2°, as DFT relaxed it. It started from the Materials Project's entry mp-559140, which PET-MAD relaxed first."], "structure_relaxed_by_PET_MAD": {"cell_angstrom": [[-0.076, -9.549, 0.0], [8.4, -4.774, 0.0], [0.0, 0.0, 28.021]], "elements": ["O", "O", "O", "O", "O", "O", "Mo", "Mo", "Mo", "Mo", "Mo", "Mo", "O", "O", "O", "O", "O", "O", "O", "O", "O", "O", "O", "O", "Mo", "Mo", "Mo", "Mo", "Mo", "Mo", "O", "O", "O", "O", "O", "O", "O", "O", "O", "O", "O", "O", "Mo", "Mo", "Mo", "Mo", "Mo", "Mo", "O", "O", "O", "O", "O", "O", "O", "O", "O", "O", "O", "O", "Mo", "Mo", "Mo", "Mo", "Mo", "Mo", "O", "O", "O", "O", "O", "O", "Ni", "Ni", "Ni", "Ni", "Ni", "Ni", "Ni", "Ni", "Ni", "Ni", "Ni", "Ni", "Ni", "Ni", "Ni", "Ni", "Ni", "Ni", "Ni", "Ni", "Ni", "Ni", "Ni", "Ni", "Ni", "Ni", "Ni", "Ni", "Ni", "Ni", "Ni", "Ni", "Ni", "Ni", "Ni", "Ni", "Ni", "Ni", "Ni", "Ni", "Ni", "Ni", "Ni", "Ni", "Ni", "Ni", "Ni", "Ni", "Ni", "Ni", "Ni", "Ni", "Ni", "Ni", "Ni", "Ni", "Ni", "Ni", "Ni", "Ni", "Ni", "Ni", "Ni", "Ni"], "positions_angstrom": [[4.262, -11.894, 5.5], [1.488, -7.12, 5.5], [7.113, -7.12, 5.5], [4.842, -9.082, 5.949], [2.067, -4.307, 5.949], [7.616, -13.856, 5.949], [0.717, -8.257, 6.766], [6.342, -8.257, 6.766], [3.568, -3.482, 6.766], [4.694, -10.72, 6.934], [1.92, -5.946, 6.934], [7.545, -5.946, 6.934], [0.892, -0.58, 7.657], [6.441, -10.129, 7.657], [3.667, -5.354, 7.657], [2.376, -7.668, 7.828], [8.002, -7.668, 7.828], [5.151, -12.443, 7.828], [2.436, -2.933, 8.226], [7.986, -12.482, 8.226], [5.211, -7.707, 8.226], [3.534, -10.074, 8.269], [0.76, -5.299, 8.269], [6.385, -5.299, 8.269], [1.974, -1.298, 9.26], [7.523, -10.847, 9.26], [4.749, -6.073, 9.26], [3.581, -8.239, 9.29], [0.807, -3.465, 9.29], [6.356, -13.014, 9.29], [1.909, -9.022, 10.223], [7.534, -9.022, 10.223], [4.76, -4.247, 10.223], [3.154, -6.62, 10.324], [0.379, -1.846, 10.324], [5.928, -11.395, 10.324], [3.188, -1.854, 10.664], [0.335, -6.615, 10.674], [5.955, -6.619, 10.674], [4.722, -9.016, 10.748], [1.939, -4.247, 10.75], [7.487, -13.799, 10.754], [0.788, -8.259, 11.677], [6.404, -8.259, 11.696], [3.633, -3.496, 11.681], [4.709, -10.849, 11.744], [1.919, -6.051, 11.777], [7.54, -6.069, 11.774], [0.874, -0.566, 12.573], [6.444, -10.098, 12.596], [3.609, -5.322, 12.675], [2.419, -7.713, 12.684], [7.997, -7.73, 12.758], [5.213, -12.528, 12.63], [2.428, -2.957, 13.177], [7.992, -12.513, 13.165], [5.196, -7.709, 13.214], [3.622, -10.088, 13.216], [0.839, -5.298, 13.312], [6.411, -5.354, 13.295], [1.99, -1.244, 14.097], [7.5, -10.842, 14.122], [4.701, -6.044, 14.189], [3.538, -8.273, 14.211], [0.791, -3.425, 14.266], [6.318, -13.024, 14.207], [1.701, -8.938, 14.753], [7.344, -8.982, 14.997], [4.554, -4.069, 14.9], [2.849, -6.569, 15.103], [0.202, -1.563, 14.951], [5.652, -11.231, 14.743], [5.429, -16.156, 16.476], [3.324, -14.95, 16.594], [1.247, -13.785, 16.522], [7.48, -17.355, 16.577], [5.471, -13.774, 16.486], [3.319, -12.582, 16.174], [1.268, -11.41, 16.457], [7.522, -14.94, 16.294], [5.459, -11.32, 16.534], [3.37, -10.179, 16.399], [1.274, -8.944, 16.525], [7.585, -12.534, 16.395], [5.363, -18.497, 16.45], [3.342, -17.336, 16.605], [1.189, -16.114, 16.373], [7.553, -19.712, 16.521], [6.146, -17.345, 18.538], [4.072, -16.141, 18.57], [1.95, -14.962, 18.542], [8.266, -18.532, 18.559], [6.197, -14.945, 18.466], [4.072, -13.75, 18.497], [2.001, -12.559, 18.456], [8.27, -16.145, 18.489], [6.203, -12.566, 18.503], [4.084, -11.386, 18.471], [1.995, -10.184, 18.5], [8.286, -13.767, 18.465], [6.136, -19.728, 18.531], [4.037, -18.55, 18.499], [1.92, -17.34, 18.544], [8.247, -20.928, 18.47], [6.874, -18.545, 20.52], [4.774, -17.351, 20.52], [2.674, -16.157, 20.52], [0.574, -14.964, 20.52], [6.893, -16.157, 20.52], [4.793, -14.964, 20.52], [2.693, -13.77, 20.52], [0.593, -12.577, 20.52], [6.912, -13.77, 20.52], [4.812, -12.577, 20.52], [2.712, -11.383, 20.52], [0.612, -10.189, 20.52], [6.931, -11.383, 20.52], [4.831, -10.189, 20.52], [2.731, -8.996, 20.52], [0.631, -7.802, 20.52], [5.487, -16.157, 22.521], [3.387, -14.964, 22.521], [1.287, -13.77, 22.521], [7.587, -17.351, 22.521], [5.506, -13.77, 22.521], [3.406, -12.577, 22.521], [1.306, -11.383, 22.521], [7.606, -14.964, 22.521], [5.525, -11.383, 22.521], [3.425, -10.189, 22.521], [1.325, -8.996, 22.521], [7.625, -12.577, 22.521], [5.468, -18.545, 22.521], [3.368, -17.351, 22.521], [1.268, -16.157, 22.521], [7.568, -19.738, 22.521]]}, "structure_relaxed_by_DFT": {"cell_angstrom": [[-0.076, -9.549, 0.0], [8.4, -4.774, 0.0], [0.0, 0.0, 28.021]], "elements": ["O", "O", "O", "O", "O", "O", "Mo", "Mo", "Mo", "Mo", "Mo", "Mo", "O", "O", "O", "O", "O", "O", "O", "O", "O", "O", "O", "O", "Mo", "Mo", "Mo", "Mo", "Mo", "Mo", "O", "O", "O", "O", "O", "O", "O", "O", "O", "O", "O", "O", "Mo", "Mo", "Mo", "Mo", "Mo", "Mo", "O", "O", "O", "O", "O", "O", "O", "O", "O", "O", "O", "O", "Mo", "Mo", "Mo", "Mo", "Mo", "Mo", "O", "O", "O", "O", "O", "O", "Ni", "Ni", "Ni", "Ni", "Ni", "Ni", "Ni", "Ni", "Ni", "Ni", "Ni", "Ni", "Ni", "Ni", "Ni", "Ni", "Ni", "Ni", "Ni", "Ni", "Ni", "Ni", "Ni", "Ni", "Ni", "Ni", "Ni", "Ni", "Ni", "Ni", "Ni", "Ni", "Ni", "Ni", "Ni", "Ni", "Ni", "Ni", "Ni", "Ni", "Ni", "Ni", "Ni", "Ni", "Ni", "Ni", "Ni", "Ni", "Ni", "Ni", "Ni", "Ni", "Ni", "Ni", "Ni", "Ni", "Ni", "Ni", "Ni", "Ni", "Ni", "Ni", "Ni", "Ni"], "positions_angstrom": [[4.262, -11.894, 5.5], [1.488, -7.12, 5.5], [7.113, -7.12, 5.5], [4.842, -9.082, 5.949], [2.067, -4.307, 5.949], [7.616, -13.856, 5.949], [0.717, -8.257, 6.766], [6.342, -8.257, 6.766], [3.568, -3.482, 6.766], [4.694, -10.72, 6.934], [1.92, -5.946, 6.934], [7.545, -5.946, 6.934], [0.892, -0.58, 7.657], [6.441, -10.129, 7.657], [3.667, -5.354, 7.657], [2.376, -7.668, 7.828], [8.002, -7.668, 7.828], [5.151, -12.443, 7.828], [2.436, -2.933, 8.226], [7.986, -12.482, 8.226], [5.211, -7.707, 8.226], [3.534, -10.074, 8.269], [0.76, -5.299, 8.269], [6.385, -5.299, 8.269], [1.974, -1.298, 9.26], [7.523, -10.847, 9.26], [4.749, -6.073, 9.26], [3.581, -8.239, 9.29], [0.807, -3.465, 9.29], [6.356, -13.014, 9.29], [1.909, -9.022, 10.223], [7.534, -9.022, 10.223], [4.76, -4.247, 10.223], [3.154, -6.62, 10.324], [0.379, -1.846, 10.324], [5.928, -11.395, 10.324], [3.178, -1.854, 10.674], [0.325, -6.608, 10.683], [5.951, -6.618, 10.681], [4.709, -9.016, 10.741], [1.925, -4.24, 10.75], [7.475, -13.793, 10.752], [0.772, -8.256, 11.678], [6.402, -8.265, 11.686], [3.626, -3.499, 11.683], [4.704, -10.848, 11.742], [1.917, -6.048, 11.768], [7.538, -6.07, 11.765], [0.875, -0.557, 12.559], [6.439, -10.098, 12.579], [3.614, -5.316, 12.653], [2.427, -7.731, 12.655], [8.008, -7.749, 12.736], [5.226, -12.545, 12.613], [2.439, -2.966, 13.181], [8.012, -12.524, 13.178], [5.23, -7.726, 13.188], [3.618, -10.096, 13.196], [0.834, -5.319, 13.282], [6.426, -5.363, 13.269], [1.97, -1.249, 14.059], [7.483, -10.849, 14.088], [4.722, -6.066, 14.148], [3.56, -8.239, 14.151], [0.797, -3.425, 14.225], [6.32, -13.004, 14.187], [1.731, -8.955, 14.73], [7.293, -8.992, 14.998], [4.565, -4.086, 14.884], [2.862, -6.57, 15.079], [0.206, -1.569, 14.952], [5.628, -11.223, 14.717], [5.46, -16.136, 16.524], [3.345, -14.946, 16.607], [1.283, -13.753, 16.553], [7.524, -17.335, 16.591], [5.484, -13.785, 16.491], [3.372, -12.58, 16.261], [1.287, -11.398, 16.465], [7.553, -14.93, 16.358], [5.5, -11.336, 16.534], [3.408, -10.162, 16.428], [1.317, -8.957, 16.531], [7.614, -12.533, 16.436], [5.42, -18.498, 16.414], [3.384, -17.325, 16.587], [1.221, -16.119, 16.399], [7.607, -19.707, 16.505], [6.177, -17.33, 18.552], [4.091, -16.122, 18.582], [1.979, -14.945, 18.556], [8.29, -18.511, 18.566], [6.218, -14.932, 18.488], [4.096, -13.734, 18.514], [2.026, -12.539, 18.474], [8.299, -16.125, 18.505], [6.227, -12.55, 18.518], [4.112, -11.357, 18.493], [2.027, -10.164, 18.522], [8.311, -13.738, 18.484], [6.171, -19.709, 18.528], [4.084, -18.522, 18.48], [1.958, -17.32, 18.544], [8.28, -20.896, 18.475], [6.892, -18.526, 20.537], [4.792, -17.332, 20.537], [2.692, -16.138, 20.537], [0.592, -14.945, 20.537], [6.911, -16.138, 20.537], [4.811, -14.945, 20.537], [2.711, -13.751, 20.537], [0.611, -12.558, 20.537], [6.93, -13.751, 20.537], [4.83, -12.558, 20.537], [2.73, -11.364, 20.537], [0.63, -10.17, 20.537], [6.949, -11.364, 20.537], [4.849, -10.17, 20.537], [2.749, -8.977, 20.537], [0.649, -7.783, 20.537], [5.504, -16.138, 22.538], [3.404, -14.945, 22.538], [1.304, -13.751, 22.538], [7.604, -17.332, 22.538], [5.523, -13.751, 22.538], [3.424, -12.558, 22.538], [1.324, -11.364, 22.538], [7.623, -14.945, 22.538], [5.542, -11.364, 22.538], [3.442, -10.17, 22.538], [1.342, -8.977, 22.538], [7.642, -12.558, 22.538], [5.485, -18.526, 22.538], [3.386, -17.332, 22.538], [1.286, -16.138, 22.538], [7.585, -19.719, 22.538]]}, "notes_on_the_results": {"warnings": ["Some of the ceramic's atoms have moments in the joined cell, so its bare slab was relaxed with spin too, from those moments. That lowered it by 0.05 J/m², with moments that ended at up to 0.58 μB. The work to part allows for this, though only roughly, since the two cells' moments needn't be arranged alike. The ceramic's surface energy doesn't.", "By PET-MAD's energies of known phases, these two would react, by 0.04 eV an atom. This is their contact before any new phase has grown."]}, "run_times": ["search of a film's placings with PET-MAD (136 atoms): 149 s on 16 vCPUs (AMD EPYC).", "r²SCAN+rVV10 relaxation of a slab (136 atoms): 1,283 s on 60 vCPUs (Intel Xeon).", "r²SCAN+rVV10 relaxation of a slab, 6 runs (64 to 72 atoms): 86 to 2,126 s each on 16 vCPUs (AMD EPYC, Intel Xeon).", "r²SCAN+rVV10 relaxation of a slab (72 atoms): 4,896 s on 16 vCPUs (Intel Xeon)."]}